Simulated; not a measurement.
{"formula": "MoCu4", "space_group": "I4/mmm", "property": "relaxed structure and formation energy", "method": {"name": "r²SCAN", "program": "dft", "known_error": "On alloys and other crystals with few anions or none in our tests, it missed measured formation enthalpies by 0.05 eV per atom and volumes by 1.5% on average. Its competing phases and elements may have used any of our builds. Put on one zero, their energies agreed within 0.13 meV per atom in nine of ten, but about one magnetic run in fifty ended in another state."}, "notes": ["A learned potential took the relaxation's first steps, and DFT finished it. No distortion of lower symmetry was looked for, except any that an order of spins or orbitals brings, so the crystal may be unstable against one.", "The hull is built from a list of measured and predicted phases of these elements, in the same method. Most of those were relaxed by a learned potential and then loosely by DFT, which in a few left the potential's cell as it was.", "In our tests the cohesive energies of 22 transition metals missed by 0.4 eV per atom on average, and a compound carries its elements' errors in proportion.", "The states at the Fermi level are averaged over about 0.1 eV.", "A label such as Cu1 counts that element's sites, in the structure's order.", "The formation energy is relative to bcc Mo and fcc Cu.", "Our list of phases has no other structure of this formula, so none was compared."], "structure": {"cell": {"a": 2.562, "c": 18.747}, "sites": [["Mo", "2a", 0, 0, 0], ["Cu", "4e", 0, 0, 0.2034], ["Cu", "4e", 0, 0, 0.3909]], "relaxed_in": "r²SCAN", "before_relaxation": {"source": "a calculated one from the Alexandria database", "space_group": "I4/mmm", "cell": {"a": 2.593, "c": 18.995}, "sites": [["Mo", "2a", 0, 0, 0], ["Cu", "4e", 0, 0, 0.203], ["Cu", "4e", 0, 0, 0.3917]]}}, "values": {"formation_energy_eV_per_atom": 0.106, "energy_above_hull_meV_per_atom": 106, "cohesive_energy_eV_per_atom": 4.14, "band_gap_eV": 0.0, "states_at_fermi_level_per_eV_per_atom": 0.38, "unenhanced_sommerfeld_coefficient_mJ_per_K2_per_mol_of_atoms": 0.91, "density_g_per_cm3": 9.45, "volume_Å3_per_atom": 12.31, "magnetic_order": "none", "dimensions_of_bonding": 3, "is_polar": false, "nearest_neighbours_Å": {"Cu–Cu": 2.52, "Mo–Mo": 2.56}, "neighbours": {"Mo": "4 Mo at 2.56 Å and 8 Cu at 2.73 Å [cuboctahedron]", "Cu1": "12 Cu (4 at 2.52, 4 at 2.53 and 4 at 2.56 Å) [cuboctahedron]", "Cu2": "8 Cu (4 at 2.53 and 4 at 2.56 Å) and 4 Mo at 2.73 Å [cuboctahedron]"}, "lowest_mixture_of_other_formulas": [{"formula": "Cu", "share_of_atoms": 0.8}, {"formula": "Mo", "share_of_atoms": 0.2}], "energy_above_that_mixture_meV_per_atom": 106}, "notes_on_the_results": {"notes": ["No lower state came from starting with parallel or opposed spins."]}, "run_times": {"relaxation_and_ground_state": ["The learned potential PET-MAD, first guess at the structure, which DFT may not use (5 atoms): 15 s on 4 vCPUs (AMD EPYC).", "r²SCAN single point, 10 runs: from 4 s (5 atoms, 512 k-points, light settings) to 30 s (10 atoms, 256 k-points, spin-polarised, light settings) on 4 vCPUs, summing to 1.9 min.", "r²SCAN relaxation, 2 runs (5 atoms, 5 steps): 6 s (675 k-points) and 15 s (1,600 k-points) on 4 vCPUs.", "r²SCAN single point with band energies (5 atoms, 675 k-points, bands at 292 k-points): 14 s on 4 vCPUs (Intel Xeon 6975P-C).", "Together these used 11 vCPU-minutes."]}}